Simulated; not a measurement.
{"formula": "NaTiS2", "space_group": "R-3m", "property": "optical response and colour of a metal", "method": {"name": "r²SCAN", "program": "dft", "known_error": "In our tests on 21 metals, its reflectance near 633 nm missed the measured one by 4 percentage points in the median, but by 19 to 28 in copper, TiN and AuAl₂, and in an earlier test by 38 in VN."}, "notes": ["The spectrum is that of independent particles, without local fields or spin–orbit coupling. The free electrons' damping isn't calculated, but taken as 0.1 eV. The transitions between bands are smeared by 0.1 eV, and their lifetimes, which would smooth peaks and dips, are left out.", "A reflectance is a flat surface's at normal incidence, and the colour is that of its mirror reflection in daylight. They and ε are means over polarisations. The film is free-standing and has that mean ε, and the sunlight is AM1.5G. The sphere is far smaller than the wavelength, and a value for a range is a mean over photon energy.", "These are the figures of the magnetic order that is given, and can change much with that order. The plasma energy and colour can be far off if the moments are false.", "The lowest plasmon is taken as the first energy at which ε₁ rises through zero with an ε₂ under 2, or under 5 if that zero is sharp. The strongest peak of energy loss can lie far higher.", "The remaining notes are on the crystal's structure and ground state.", "Without a U, r²SCAN can turn an insulating sulfide or selenide with moments into a metal, as r²SCAN did GaV₄S₈ in our tests, though most such metals had no gap in HSE06 either.", "r²SCAN can give a metal moments that are too large, or that the real one lacks, and can choose the wrong order."], "caution": "The crystal's structure or ground state is in some doubt; see the notes after the results.", "values": {"unscreened_plasma_energy_of_free_electrons_eV": 1.66, "least_unscreened_plasma_energy_over_polarisations_eV": 0.05, "polarisation_of_plasmon_and_onset": "across c", "lowest_plasmon_eV": 1.38, "interband_onset_eV": null, "width_of_clear_window_above_plasmon_eV": 0.82, "reflectance_percent": {"450 nm": 24, "550 nm": 20, "633 nm": 17, "650 nm": 16}, "permittivity_at_633_nm": {"ε1": 5.8, "ε2": 0.64}, "interband_ε2": {"0.5 eV": 19, "0.75 eV": 7.8, "1 eV": 4.1, "1.25 eV": 1.2, "1.5 eV": 0.38, "2 eV": 0.65, "3 eV": 3.8, "5 eV": 8.8}, "colour_CIELAB": {"L*": 52, "a*": -3, "b*": -8, "C*": 9}, "sunlight_absorbed_by_an_opaque_piece_percent": 72, "daylight_through_a_10_nm_film_percent": 82, "width_of_hyperbolic_range_eV": 0.45, "absorption_of_a_small_sphere_in_water_um2_per_um3": {"400 to 700 nm": 3.9, "700 to 1350 nm": 12}, "mean_interband_ε2_from_800_to_2500_nm": 5.1}, "structure": {"cell": {"a": 3.587, "c": 19.765}, "sites": [["Na", "3a", 0, 0, 0], ["Ti", "3b", 0, 0, 0.5], ["S", "6c", 0, 0, 0.2374]], "relaxed_in": "r²SCAN", "starting_structure": "a calculated one from the Materials Project"}, "ground_state": {"method": "r²SCAN", "program": "dft", "energy_above_hull_meV_per_atom": 0, "magnetic_order": "antiferromagnetic", "kind_of_order_is_decided_in_this_method": false}, "notes_on_the_results": {"notes": ["The free electrons' plasma energy is 1.66 eV (2.0 across c and 0.0 along c). The plasmon is given for light polarised across c, where the crystal conducts best. That polarisation's ε₁ first rises through zero at 0.20 eV, but with an ε₂ of 77 that is too damped to count as a plasmon. The lowest zero that is sharp, or has little loss, is the plasmon at 1.38 eV. By axis, the lowest plasmons are: 1.38 eV (a zero at 0.20 eV is too damped) across c and none under 8 eV along c.", "Up to 8 eV, the mean ε₂ of the transitions between bands has local peaks of 6.2 at 3.2 eV and 9.6 at 4.8 eV. For light polarised across c, the ε₂ of the transitions between bands is already over 1 at 0.3 eV, the lowest energy that is looked at, so no onset is given. But it falls under 1 higher up. Counting only energies below 5 eV, it stays there longest from 1.32 eV, and that stretch ends at 2.20 eV. It stays under 1 from the plasmon up to 2.20 eV, which is a clear window of 0.82 eV.", "At 633 nm, depending on the polarisation, it reflects 16% across c and 20% along c, a contrast of 5 points by the unrounded values.", "Between 0.5 and 5 eV, a small sphere of it in water absorbs with its most prominent peak at 1.19 eV, where its cross-section for each volume is 37 μm² per μm³ and ε is −2.9 + 2.2i for the polarisation that absorbs most. The sphere's plasmon needs ε₁ near −3.5 and a small ε₂.", "From 0.66 eV to 1.11 eV the crystal is hyperbolic: ε₁ is negative for one polarisation and positive for another, and in both larger in size than ε₂. The loss matters least at 0.92 eV, where ε is −8.8 + 5.9i across c and 9.5 + 1.1i along c. Its lower end is set by the negative ε₁, and just beyond it ε is −18 + 18i across c. Its upper end is set by the positive ε₁, and just beyond it ε is 4.1 + 4.2i along c.", "The remaining notes are on the crystal's structure and ground state.", "The magnetic order is undecided, since the lowest states are too close to rank with confidence.", "The Ti ions lie on a symmetry axis and, by a rough count from the net moment, may have their d level partly filled, and no run started from a Jahn–Teller distortion that alternates from ion to ion. So r²SCAN could have missed a gap that needs such a distortion, or an order of the orbitals or charges."]}, "run_times": {"this_property": ["r²SCAN single point with independent-particle optics (8 atoms, 1,600 k-points, 54 empty bands, spin-polarised): 7.8 min on 16 vCPUs (Intel Xeon)."]}}